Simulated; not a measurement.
{"formula": "MoCrFe4", "space_group": "F-43m", "property": "orbital make-up of the electronic states", "method": {"name": "r²SCAN, with Löwdin's projections of the states", "program": "our DFT code", "known_error": "In our tests on 61 crystals, our DFT code and VASP agreed within 0.05 eV on a centre and 1 point on a share nine times in ten, but another choice of orbitals often changes a share by 10 to 60% of itself, and typically moves a centre by 0.1 eV, or by 0.3 for an early metal's d and 0.7 for a metal's p."}, "notes": ["Our DFT code projects the states on free atoms' orbitals, made orthogonal by Löwdin's method, and our own script averages over energy, so counts and shares are approximate.", "A shell's centre is the mean energy of the middle 80% of its filled states, over all its element's atoms, and its marks are the means around their 10% and 90% points. Its count includes its share of the bonds, so a formally empty shell has one too.", "Energies are from the Fermi level, and states are counted down to −12 eV, or −17 for Mo 4d and Cr 3d. A shell may have gaps between its marks, so its centre is a mean and needn't be a level. Weight in a distant band can pull a mark far out, and the centre too.", "Densities of states are of both spins, and are converged to about 5%, except beside narrow peaks and in dips. Those at the Fermi level are averaged over about 0.1 eV, so beside a steep edge they take in its tail.", "The rest of the states lies in shells that aren't named, such as most elements' outer s, or in no orbital, as between the atoms. Most metals' empty p shells aren't projected on, so their neighbours' counts and shares take in part of that weight.", "The remaining notes are on the crystal's structure and ground state.", "r²SCAN puts the magnetic metals Cr, Fe and Co too low in energy beside many of their compounds, so one that has been made can seem unstable, most of all where that element is among its competing phases.", "r²SCAN can give a metal moments that are too large, or that the real one lacks, and can choose the wrong order."], "values": {"filled_shells": {"Mo 4d": {"electrons_per_atom": 5.3, "centre_eV": -2.62, "lower_mark_eV": -4.6, "upper_mark_eV": -0.9}, "Cr 3d": {"electrons_per_atom": 5.1, "centre_eV": -1.57, "lower_mark_eV": -4.0, "upper_mark_eV": -0.5}, "Fe 3d": {"electrons_per_atom": 6.7, "centre_eV": -2.58, "lower_mark_eV": -4.6, "upper_mark_eV": -0.8}}, "states_at_the_fermi_level_per_eV_per_atom": 0.56, "mean_states_per_eV_per_atom_in_ranges_from_the_fermi_level": {"−1.5 to 0 eV": 1.48, "−0.3 to 0 eV": 0.5, "0 to 0.3 eV": 0.68, "0 to 1.5 eV": 0.94}, "shares_at_the_fermi_level_percent": {"Fe 3d": 56, "Cr 3d": 18, "Mo 4d": 16, "the rest": 10}, "states_at_the_fermi_level_per_eV_per_atom_of_its_element": {"Mo 4d": 0.55, "Cr 3d": 0.59, "Fe 3d": 0.47}}, "structure": {"cell": {"a": 6.748}, "sites": [["Mo", "4a", 0, 0, 0], ["Cr", "4c", 0.25, 0.25, 0.25], ["Fe", "16e", 0.6245, 0.6245, 0.6245]], "relaxed_in": "r²SCAN", "starting_structure": "a calculated one from the Alexandria database"}, "ground_state": {"method": "r²SCAN", "program": "our DFT code", "energy_above_hull_meV_per_atom": 203, "magnetic_order": "ferrimagnetic"}, "notes_on_the_results": {"notes": ["Within 1.5 eV of the Fermi level the density of states, per eV and atom and averaged over about 0.1 eV, is highest (2.54) at −1.25 eV. It stays above half of that from −1.48 to −0.68 eV. Within 1.5 eV of the Fermi level it is lowest (0.46) at −0.10 eV."]}, "run_times": {"this_property": ["Our DFT code, r²SCAN single point with density of states (6 atoms, 9×9×9 k-mesh, 17×17×17 k-mesh for the density of states, spin-polarised): 97 s on 4 vCPUs (Intel Xeon)."]}}